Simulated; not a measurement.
{"material": "amorphous SiO₂/largely crystalline HfO₂ with an oxide layer of 75% Sn and 25% Tc", "family": "dipole layers between amorphous silica and largely crystalline hafnia", "design": {"dopant": "Tc", "codopant": "Sn", "share": 75}, "added_cations_1e14_per_cm2": {"Sn": 5.44, "Tc": 1.81}, "method": "Learned potentials made this structure. NEP89 quenched the two films, and PET-MAD relaxed them, and then, with every mass set to 25 u, melted the middle of the stack at 5000 K, held it at 3200 K for 4.5 ps, cooled it to 1400 K in 9 ps and then to 100 K, and relaxed it. r²SCAN at 500 eV (PAW, Γ point, dipole correction) then relaxed it for up to 12 steps, towards 0.12 eV/Å. Atoms tagged 0 stayed where the potentials put them, and those tagged 2 moved as one body. The undoped stacks' and crystalline oxides' values were calculated beforehand in the DFT code, with the same PAW files. A threshold shift is the vacuum step of a blank, which is the same stack with a layer of HfO₂, less this stack's. In trials with Tc alone, no chain of bonds joined the silica to the hafnia in 8 of 11 cells. The shift of such a cell is that of two separate faces with the oxide between them, and not of a bonded gate stack.", "check_against_measurements": "This method missed its check: for six elements, differences between mean shifts were 0.32 V off, where 0.25 was allowed and predicting no change gives 0.44. That supports a large change's direction, and not its size. The other quantities are unchecked. No measured shift was compared for Sn. No measured shift was compared for Tc.", "limits": "There is no silicon channel, gate metal or fixed charge, and the layer was put at the interface by hand. The potentials have no explicit long-range electrostatics. PET-MAD's energies favour large dipoles more than r²SCAN's do, so it probably exaggerates differences between layers. The slab's free faces can set its gap. The melt's height is fixed by an assumed volume for each oxide, which the added thickness mostly repeats.", "note": "This is one small glass. Its step scatters from glass to glass by 0.6 to 1.2 V, depending on the layer, so only the mean of many is a prediction. A state's shares are as the DFT code divides it among the atoms, and another division would give other shares.", "zero_of_the_shifts": "The blank only adds HfO₂ to HfO₂, which should shift nothing, yet its vacuum step lies 0.26 ± 0.05 V from that of the stack with no layer, for an unknown cause. So the zero of these shifts is unsure by about that much, and those from the blank were mostly more negative than the measured ones.", "threshold_shift_of_all_cells_V": {"mean": 0.016, "standard_error": 0.079, "cells": 110, "mean_from_the_stack_with_no_layer": 0.303}, "r2SCAN": {"vacuum_step_hafnia_less_silica_eV": -1.506, "slab_gap_eV": 2.044, "highest_filled_state_shares": {"O": 0.94, "Si": 0.0, "Hf": 0.06, "Sn": 0.0, "Tc": 0.0}, "lowest_empty_state_shares": {"O": 0.5, "Si": 0.01, "Hf": 0.01, "Sn": 0.06, "Tc": 0.43}, "threshold_shift_V": 0.23, "largest_force_left_eV_per_angstrom": 0.118, "dopants": {"Sn": {"effective_coordination_number": 4.99, "oxygen_bond_angstrom": 2.025, "share_of_its_oxygens_on_Si": 0.44, "share_of_its_oxygens_on_Hf": 0.48}, "Tc": {"effective_coordination_number": 3.93, "oxygen_bond_angstrom": 1.719, "share_of_its_oxygens_on_Si": 0.0, "share_of_its_oxygens_on_Hf": 0.38}}, "Si_O_Si_bridges": 42, "oxygens_on_one_Si": 12, "O_O_bonds": 0}, "structure_from_the_learned_potentials": {"cell_angstrom": [10.5, 10.5, 30.0], "elements": "O O O O O O Si O Si Si Si O O O O O Si Si Si O O O O O O Si Si Si O O O Si O O O O Si O O O O Si O O O O Si Si O O Si Si O O Si O O O O O Si Si Si Si O O O Si O O O Si O O Hf O O Hf Hf Hf O O O Hf O O O O Hf O O O Hf O O Hf O O O O Hf O Hf O O Hf O O O O O O Hf Hf Hf O Hf Hf O O O Hf Hf O Hf O O O Hf O Hf O O O O O O O O Hf Hf O O Hf Sn O O O O O O O O O O O Sn O Tc O O Sn O O Tc Sn Sn Sn O O O", "tags": "010001100100101110101101100111011110100001101111011100001100000110101010222211121121122122122121222111221222211122111111122211121211212121222211111111111111111111111111111", "positions_angstrom": [[2.609, 7.785, 8.239], [6.413, 5.479, 13.903], [5.663, 5.964, 8.456], [4.306, 8.141, 6.29], [8.296, 1.01, 6.127], [6.754, 7.606, 12.08], [1.363, 9.013, 13.841], [8.242, 5.737, 7.451], [5.286, 4.387, 8.389], [8.936, 5.612, 10.568], [10.488, 8.053, 6.404], [6.395, 3.799, 7.38], [3.525, 3.251, 11.608], [2.153, 3.563, 5.67], [5.422, 3.813, 9.892], [1.389, 9.994, 9.098], [2.163, 4.145, 11.597], [8.825, 5.439, 5.964], [1.331, 8.371, 8.989], [3.838, 4.085, 7.727], [4.945, 1.304, 10.261], [2.325, 5.727, 11.964], [0.274, 1.742, 5.96], [9.955, 10.427, 10.796], [7.343, 7.828, 17.498], [6.728, 1.001, 6.457], [0.624, 3.317, 6.205], [5.583, 1.45, 16.454], [7.979, 6.611, 9.691], [4.49, 1.775, 17.601], [6.477, 1.127, 8.085], [5.736, 0.233, 9.292], [1.036, 3.517, 12.571], [6.623, 9.807, 10.34], [8.197, 9.713, 12.51], [6.797, 8.0, 7.474], [0.392, 3.58, 9.347], [1.538, 8.068, 5.886], [9.853, 0.628, 8.155], [2.889, 5.972, 6.215], [6.051, 10.086, 6.033], [1.178, 6.853, 11.679], [0.575, 2.048, 9.846], [4.785, 4.361, 5.31], [6.05, 2.751, 12.301], [1.632, 4.299, 10.066], [4.981, 2.753, 11.049], [0.203, 0.523, 9.503], [9.567, 6.902, 5.666], [9.465, 4.266, 9.803], [6.761, 9.256, 11.901], [7.435, 6.405, 12.939], [9.976, 4.324, 5.635], [4.895, 9.647, 8.355], [7.15, 6.618, 8.268], [6.222, 2.207, 5.473], [1.522, 7.867, 10.489], [10.24, 6.291, 11.208], [7.487, 4.775, 5.201], [0.604, 3.731, 7.759], [3.409, 4.463, 6.193], [5.507, 8.925, 7.036], [6.265, 3.812, 5.76], [9.548, 0.071, 12.364], [5.544, 9.85, 12.744], [0.049, 7.833, 8.056], [8.055, 5.295, 11.92], [2.859, 7.511, 6.655], [7.382, 5.395, 17.048], [9.984, 9.557, 6.055], [9.245, 1.611, 12.792], [9.77, 0.587, 6.548], [8.78, 3.623, 22.785], [1.787, 8.874, 22.792], [7.03, 10.288, 23.27], [3.53, 1.228, 24.799], [10.444, 4.882, 21.036], [2.108, 8.448, 17.153], [1.796, 3.2, 20.635], [5.282, 2.375, 24.373], [2.802, 6.683, 17.567], [6.562, 2.783, 16.073], [3.536, 8.919, 24.75], [8.593, 8.792, 20.702], [5.282, 4.921, 19.216], [1.783, 6.152, 22.982], [7.033, 6.479, 24.794], [7.003, 2.374, 20.418], [7.032, 5.038, 23.268], [1.783, 3.624, 22.787], [1.877, 1.862, 18.867], [5.285, 3.621, 22.786], [3.531, 10.287, 23.273], [7.035, 9.977, 21.196], [8.782, 8.872, 22.788], [5.426, 3.524, 20.688], [0.034, 6.479, 24.796], [5.281, 0.901, 22.984], [7.032, 1.229, 24.794], [2.857, 9.556, 13.544], [7.04, 6.146, 19.205], [2.927, 3.97, 16.822], [8.781, 2.376, 24.37], [3.533, 3.67, 24.744], [8.552, 4.477, 19.028], [1.784, 7.623, 24.374], [1.782, 0.902, 22.984], [0.032, 1.23, 24.797], [3.534, 6.477, 24.795], [6.874, 7.528, 20.703], [10.356, 4.765, 17.21], [1.68, 4.442, 19.053], [0.032, 10.289, 23.272], [3.532, 5.038, 23.268], [8.749, 3.31, 20.718], [5.17, 10.038, 19.11], [5.277, 8.765, 20.683], [10.47, 5.75, 19.172], [3.637, 7.518, 20.864], [9.647, 2.303, 17.647], [0.433, 10.339, 17.318], [5.283, 7.624, 24.37], [1.782, 2.375, 24.372], [0.031, 8.92, 24.748], [3.503, 6.101, 19.426], [3.488, 10.103, 21.137], [10.425, 7.746, 17.559], [8.782, 0.899, 22.982], [1.89, 8.758, 20.702], [5.28, 8.873, 22.785], [8.588, 3.769, 16.936], [7.073, 4.879, 21.14], [5.283, 6.15, 22.98], [10.479, 2.335, 20.757], [7.03, 8.921, 24.744], [3.426, 4.761, 21.101], [7.032, 3.672, 24.746], [8.323, 7.007, 14.181], [0.029, 3.671, 24.743], [0.032, 5.039, 23.269], [8.783, 7.624, 24.373], [8.783, 6.151, 22.982], [0.021, 9.522, 21.058], [1.019, 3.006, 17.414], [4.577, 9.738, 14.45], [4.995, 5.927, 16.196], [3.78, 2.273, 20.511], [0.902, 2.593, 15.454], [8.991, 7.02, 19.685], [5.84, 8.386, 15.349], [0.26, 10.113, 13.343], [2.397, 9.554, 18.869], [8.582, 3.61, 14.724], [1.017, 7.659, 13.041], [8.822, 9.493, 15.896], [4.398, 3.853, 14.495], [3.575, 0.789, 19.139], [4.941, 1.129, 14.972], [3.668, 4.977, 15.632], [2.539, 5.879, 14.789], [1.417, 7.033, 19.788], [6.454, 3.434, 14.104], [3.819, 9.35, 16.487], [6.526, 0.211, 16.856], [9.591, 9.299, 17.368], [5.665, 8.992, 17.417], [7.038, 6.808, 15.704], [10.29, 2.821, 13.899], [1.26, 8.673, 15.402], [8.69, 9.753, 18.812], [5.169, 7.441, 18.824]]}, "structure_after_r2SCAN": {"cell_angstrom": [10.5, 10.5, 30.0], "elements": "O O O O O O Si O Si Si Si O O O O O Si Si Si O O O O O O Si Si Si O O O Si O O O O Si O O O O Si O O O O Si Si O O Si Si O O Si O O O O O Si Si Si Si O O O Si O O O Si O O Hf O O Hf Hf Hf O O O Hf O O O O Hf O O O Hf O O Hf O O O O Hf O Hf O O Hf O O O O O O Hf Hf Hf O Hf Hf O O O Hf Hf O Hf O O O Hf O Hf O O O O O O O O Hf Hf O O Hf Sn O O O O O O O O O O O Sn O Tc O O Sn O O Tc Sn Sn Sn O O O", "tags": "010001100100101110101101100111011110100001101111011100001100000110101010222211121121122122122121222111221222211122111111122211121211212121222211111111111111111111111111111", "positions_angstrom": [[2.609, 7.785, 8.239], [6.06, 5.552, 13.642], [5.663, 5.964, 8.456], [4.306, 8.141, 6.29], [8.296, 1.01, 6.127], [6.585, 7.642, 11.922], [1.099, 9.166, 13.661], [8.242, 5.737, 7.451], [5.286, 4.387, 8.389], [8.857, 5.575, 10.537], [10.488, 8.053, 6.404], [6.395, 3.799, 7.38], [3.349, 3.252, 11.524], [2.153, 3.563, 5.67], [5.358, 3.818, 9.889], [1.377, 9.988, 9.149], [2.014, 4.184, 11.572], [8.825, 5.439, 5.964], [1.322, 8.367, 8.982], [3.838, 4.085, 7.727], [4.794, 1.311, 10.158], [2.197, 5.749, 12.012], [0.274, 1.742, 5.96], [9.802, 10.41, 10.702], [6.851, 7.875, 17.286], [6.728, 1.001, 6.457], [0.624, 3.317, 6.205], [5.152, 1.56, 16.243], [7.976, 6.642, 9.674], [4.032, 1.865, 17.364], [6.477, 1.127, 8.085], [5.684, 0.268, 9.255], [0.838, 3.556, 12.489], [6.602, 9.887, 10.279], [8.023, 9.734, 12.474], [6.797, 8.0, 7.474], [0.329, 3.577, 9.333], [1.538, 8.068, 5.886], [9.853, 0.628, 8.155], [2.889, 5.972, 6.215], [6.051, 10.086, 6.033], [1.045, 6.858, 11.669], [0.554, 2.052, 9.857], [4.785, 4.361, 5.31], [5.819, 2.69, 12.246], [1.516, 4.387, 10.041], [4.8, 2.74, 10.969], [0.179, 0.523, 9.504], [9.567, 6.902, 5.666], [9.376, 4.227, 9.769], [6.609, 9.292, 11.811], [7.206, 6.412, 12.779], [9.976, 4.324, 5.635], [4.895, 9.647, 8.355], [7.15, 6.618, 8.268], [6.222, 2.207, 5.473], [1.455, 7.796, 10.454], [10.138, 6.217, 11.237], [7.487, 4.775, 5.201], [0.604, 3.731, 7.759], [3.409, 4.463, 6.193], [5.507, 8.925, 7.036], [6.265, 3.812, 5.76], [9.313, 0.152, 12.225], [5.33, 9.906, 12.542], [0.049, 7.833, 8.056], [7.895, 5.275, 11.835], [2.859, 7.511, 6.655], [6.917, 5.46, 16.77], [9.984, 9.557, 6.055], [8.949, 1.71, 12.502], [9.77, 0.587, 6.548], [8.277, 3.712, 22.439], [1.284, 8.963, 22.446], [6.528, 10.377, 22.924], [3.028, 1.317, 24.453], [9.967, 4.978, 20.707], [1.768, 8.415, 16.901], [1.312, 3.268, 20.342], [4.779, 2.464, 24.027], [2.42, 6.579, 17.173], [6.137, 2.888, 15.899], [3.033, 9.008, 24.404], [8.113, 8.914, 20.34], [4.813, 4.988, 18.878], [1.281, 6.241, 22.636], [6.53, 6.568, 24.448], [6.543, 2.47, 20.048], [6.529, 5.127, 22.923], [1.28, 3.713, 22.442], [1.411, 1.928, 18.615], [4.782, 3.71, 22.44], [3.029, 10.376, 22.928], [6.532, 10.062, 20.847], [8.279, 8.961, 22.442], [4.964, 3.593, 20.348], [-0.469, 6.567, 24.451], [4.778, 0.99, 22.639], [6.53, 1.318, 24.449], [2.592, 9.647, 13.294], [6.575, 6.217, 18.898], [2.53, 4.018, 16.597], [8.278, 2.464, 24.024], [3.031, 3.759, 24.398], [8.098, 4.632, 18.739], [1.282, 7.712, 24.028], [1.28, 0.991, 22.638], [-0.471, 1.319, 24.451], [3.031, 6.566, 24.449], [6.416, 7.62, 20.365], [9.92, 4.895, 16.894], [1.186, 4.505, 18.758], [-0.47, 10.378, 22.927], [3.03, 5.127, 22.922], [8.291, 3.386, 20.376], [4.686, 10.114, 18.819], [4.799, 8.817, 20.365], [9.997, 5.838, 18.853], [3.122, 7.601, 20.582], [9.18, 2.495, 17.572], [-0.104, 10.767, 16.919], [4.78, 7.713, 24.024], [1.28, 2.464, 24.026], [-0.471, 9.009, 24.402], [3.045, 6.16, 19.147], [2.965, 10.198, 20.778], [10.083, 8.063, 17.282], [8.279, 0.988, 22.636], [1.398, 8.839, 20.355], [4.778, 8.961, 22.44], [8.166, 3.889, 16.672], [6.578, 4.963, 20.804], [4.78, 6.239, 22.634], [10.009, 2.407, 20.494], [6.527, 9.01, 24.399], [2.945, 4.849, 20.769], [6.53, 3.761, 24.4], [8.029, 6.978, 14.073], [-0.473, 3.76, 24.398], [-0.471, 5.128, 22.924], [8.28, 7.713, 24.027], [8.28, 6.24, 22.636], [-0.46, 9.605, 20.716], [0.563, 3.082, 17.175], [4.292, 9.86, 14.198], [4.576, 6.182, 15.882], [3.314, 2.358, 20.227], [0.407, 2.643, 15.249], [8.564, 7.156, 19.343], [5.573, 8.561, 15.06], [0.031, 10.31, 13.23], [1.904, 9.646, 18.51], [8.18, 3.663, 14.499], [0.747, 7.781, 12.928], [8.341, 9.604, 15.603], [4.016, 4.081, 14.354], [3.103, 0.866, 18.871], [4.532, 1.255, 14.746], [3.205, 5.167, 15.498], [2.014, 5.941, 14.624], [1.008, 7.142, 19.317], [6.038, 3.547, 13.97], [3.452, 9.345, 16.202], [6.101, 0.328, 16.632], [9.21, 9.585, 17.032], [5.257, 9.095, 17.152], [6.605, 6.91, 15.468], [9.901, 2.94, 13.649], [0.939, 8.88, 15.222], [8.249, 9.911, 18.47], [4.641, 7.526, 18.553]]}, "run_times": ["melt and quench of 2 cells with the learned potential PET-MAD, 64 runs (171 atoms): 4,347 to 7,940 s each on 4 vCPUs (AMD EPYC).", "r²SCAN relaxation, 126 runs (171 atoms): 133 to 1,594 s each on 16 vCPUs (AMD EPYC, Intel Xeon).", "HSE06 single point, 4 runs (171 atoms): 742 to 1,314 s each on 16 vCPUs (AMD EPYC)."]}